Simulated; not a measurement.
{"formula": "Sr6AgIn5", "space_group": "Cmmm", "property": "electric field gradients and quadrupole couplings", "method": {"name": "r²SCAN", "program": "dft", "known_error": "In our tests on 74 crystals, 83 quadrupole couplings of various elements lay typically 10% from the measured ones, and within 25% four times in five, though small ones can be far off."}, "notes": ["Spin–orbit coupling is left out, which can move the gradients at and beside In. In our tests it moved some heavy elements' by next to nothing, and Bi's in Bi₂Se₃ by over half."], "caution": "Some of these results are doubtful; see the notes after them.", "values": {"sites": null}, "structure": {"cell": {"a": 5.65, "b": 16.979, "c": 8.212}, "sites": [["Sr", "4k", 0, 0, 0.2436], ["Sr", "8n", 0, 0.3375, 0.249], ["Ag", "2b", 0.5, 0, 0], ["In", "2c", 0.5, 0, 0.5], ["In", "4i", 0, 0.1746, 0], ["In", "4j", 0, 0.1688, 0.5]], "relaxed_in": "r²SCAN", "starting_structure": "a calculated one from the Alexandria database"}, "ground_state": {"method": "r²SCAN", "program": "dft", "energy_above_hull_meV_per_atom": 33, "magnetic_order": "none"}, "notes_on_the_results": {"notes": ["The gradients are for atoms at rest. Vzz is the tensor's principal value of largest size, in 10²¹ V/m², and η its asymmetry. C_Q is the size of eQVzz/h, for ¹¹⁵In, which has spin 9/2 and Q = +772 mb (Stone, IAEA, INDC(NDS)-0833, 2021). A site's number counts its element's sites in the structure's order. None is given as a value, since a gradient at In didn't settle.", "At In1, Vzz = −8.55 along c and η = 0.12, so ¹¹⁵In has C_Q = 160 MHz and its highest NQR line at 26.6 MHz.", "At In2, Vzz = −1.46 along b and η = 0.74, so ¹¹⁵In has C_Q = 27.2 MHz and its highest NQR line at 4.33 MHz. A coarser mesh of k-points changes it by 12%.", "The gradient at In3 didn't settle, since its Vzz of about −1.36 changes by 0.55 on a coarser mesh of k-points.", "By Löwdin's projections, In1's p orbital along the axis of Vzz holds 0.89 electrons, and the two across it 0.69 each on average; In2's p orbital along the axis of Vzz holds 0.76 electrons, and the two across it 0.72 each on average. These counts move charge from anions to cations, so they compare only between sites with like neighbours, and to about 0.03 electron. In our tests such counts followed large changes of a gradient, but not always those of about 10%.", "Vzz at other sites: Sr1 +0.14, Sr2 −1.64, Ag −2.30. Vzz at Sr1 is unsure, since it changes much with the k-points.", "At another element's site that isn't called unsure, a coarser mesh of k-points may change the gradient by up to a quarter, or by 0.04 × 10²¹ V/m² where it is small."]}, "run_times": {"this_property": ["r²SCAN single point with electric field gradients, 2 runs (12 atoms): 10 s (216 k-points) and 16 s (480 k-points) on 16 vCPUs (AMD EPYC).", "r²SCAN single point (12 atoms, 216 k-points): 14 s on 16 vCPUs (AMD EPYC).", "Together these used 11 vCPU-minutes."]}}